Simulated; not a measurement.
{"formula": "C18H22Cl4N6O4Pt", "space_group": "P-1", "property": "spin–orbit splittings at the band edges", "method": {"name": "r²SCAN with spin–orbit coupling", "program": "dft", "known_error": "In our tests on 11 semiconductors with no atom heavier than tellurium, r²SCAN's split-off energies were typically 5% under the measured ones (in Carrier and Wei, arXiv:cond-mat/0403409), while its gaps are usually too narrow, and its spin splittings have had only one test against measurement (Sakano et al., arXiv:1205.3005)."}, "notes": ["The bands, and so the gap, were made self-consistent with spin–orbit coupling, with no atom moved.", "The crystal has an inversion, which with time reversal keeps every level twofold, so no band's spins are split.", "Coordinates of k are in the reciprocal axes of the conventional cell.", "The remaining notes are on the crystal's structure and ground state.", "In a crystal of molecules, the gap in r²SCAN+rVV10 was typically 35 to 45% narrower than by G₀W₀ in our tests."], "structure": {"cell": {"a": 6.445, "b": 7.915, "c": 11.905, "alpha": 73.51, "beta": 82.39, "gamma": 76.73}, "sites": [["Pt", "1a", 0, 0, 0], ["C", "2i", 0.1946, 0.7121, 0.6831], ["C", "2i", 0.2037, 0.8467, 0.5786], ["C", "2i", 0.2104, 0.535, 0.6807], ["C", "2i", 0.2265, 0.8059, 0.471], ["C", "2i", 0.2343, 0.4988, 0.5718], ["C", "2i", 0.2409, 0.6305, 0.4663], ["C", "2i", 0.3172, 0.8227, 0.8286], ["C", "2i", 0.3538, 0.4109, 0.1811], ["C", "2i", 0.4576, 0.2117, 0.2236], ["O", "2i", 0.2643, 0.2814, 0.4729], ["O", "2i", 0.2921, 0.1944, 0.6609], ["N", "2i", 0.1709, 0.7573, 0.7922], ["N", "2i", 0.2646, 0.3118, 0.5685], ["N", "2i", 0.2735, 0.9023, 0.9132], ["H", "2i", 0.0289, 0.7559, 0.8411], ["H", "2i", 0.1952, 0.9832, 0.5823], ["H", "2i", 0.1918, 0.4366, 0.2215], ["H", "2i", 0.2072, 0.4275, 0.7607], ["H", "2i", 0.2335, 0.9112, 0.3902], ["H", "2i", 0.2594, 0.5952, 0.3837], ["H", "2i", 0.3449, 0.4525, 0.086], ["H", "2i", 0.3695, 0.1269, 0.1989], ["H", "2i", 0.4033, 0.9338, 0.9357], ["H", "2i", 0.442, 0.497, 0.2041], ["H", "2i", 0.4576, 0.1716, 0.3191], ["Cl", "2i", 0.145, 0.2537, 0.9759], ["Cl", "2i", 0.1734, 0.8672, 0.1728]], "relaxed_in": "r²SCAN+rVV10", "starting_structure": "a measured one from the Crystallography Open Database"}, "values": {"r²SCAN_gap_without_the_coupling_eV": 2.21, "r²SCAN_gap_with_the_coupling_eV": 2.18, "valence_top_at": "zone-boundary point k = (0, 0.5, 0)", "conduction_bottom_at": "zone-boundary point k = (0, 0.5, 0)", "valence_spin_splitting_meV": 0, "valence_spin_splitting_coefficient_α_eV_Å": 0, "conduction_spin_splitting_meV": 0, "conduction_spin_splitting_coefficient_α_eV_Å": 0}, "ground_state": {"method": "r²SCAN+rVV10", "program": "dft", "energy_above_hull_meV_per_atom": 342, "magnetic_order": "none"}, "notes_on_the_results": {"notes": ["Without the coupling, neither edge is a threefold level that lies clear of the other bands, so no split-off energy is given."]}, "run_times": {"this_property": ["r²SCAN single point, 2 runs (55 atoms): 6 s (18 k-points) and 14 s (90 k-points) on 16 vCPUs (AMD EPYC).", "r²SCAN single point with band energies, 3 runs (55 atoms, 18 k-points): from 10 s (bands at 47 k-points) to 17 s (bands at 105 k-points) on 16 vCPUs (AMD EPYC), summing to 37 s.", "r²SCAN+SOC single point with band energies (55 atoms, 18 k-points, with a search for the band edges over many further k-points): 28 s on 16 vCPUs (Intel Xeon).", "Together these used 23 vCPU-minutes."]}}